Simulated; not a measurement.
{"formula": "Sc4Ir7Ga6", "space_group": "Im-3m", "property": "Mössbauer parameters", "of": {"nucleus": "193Ir"}, "method": {"name": "r²SCAN", "program": "dft", "known_error": "These runs use's own PAW data, which differ from the ground state's."}, "notes": ["Spin–orbit coupling is left out, which can move the gradients at and beside Ir. In our tests it moved some heavy elements' by next to nothing, and Bi's in Bi₂Se₃ by over half."], "structure": {"cell": {"a": 8.15}, "sites": [["Sc", "8c", 0.25, 0.25, 0.25], ["Ir", "2a", 0, 0, 0], ["Ir", "12d", 0.25, 0, 0.5], ["Ga", "12e", 0.3083, 0, 0]], "relaxed_in": "r²SCAN", "starting_structure": "a calculated one from the Alexandria database"}, "values": {"sites": {"Ir1": {"isomer_shift_mm_per_s": -0.21, "quadrupole_splitting_mm_per_s": 0}, "Ir2": {"isomer_shift_mm_per_s": 0.24, "quadrupole_splitting_mm_per_s": -0.24, "Vzz_1e21_V_per_m2": -1.56, "asymmetry": 0, "Vzz_axis": "along ⟨100⟩"}}, "mean_isomer_shift_mm_per_s": 0.18}, "ground_state": {"method": "r²SCAN", "program": "dft", "energy_above_hull_meV_per_atom": 13, "magnetic_order": "none"}, "notes_on_the_results": {"notes": ["The parameters are for atoms at rest. Velocities are for the γ ray of 73 keV. The splitting has the sign of eQVzz, for the ground level's tabulated quadrupole moment Q of +751 mb (Stone, IAEA, INDC(NDS)-0833, 2021). A site's number counts its element's sites in the structure's order.", "By Löwdin's projections in the DFT code, Ir1's d orbitals hold 8.17 electrons; Ir2's d orbitals hold 8.05 electrons, and dxy + dx²−y² − (dxz + dyz)/2 − dz² is +0.21, with z along the axis of Vzz. These counts move charge from anions to cations, so they compare only between sites with like neighbours, and to about 0.03 electron. A positive imbalance makes Vzz more positive, but uneven p orbitals, which aren't counted, often outweigh it.", "The isomer shift is against Ir metal, from the density at the nucleus by a straight line that is fitted to the measured shifts of 7 sites. So few sites make the known error itself unsure, and five of them are complex ions, which we calculated in salts of our own choice."]}, "run_times": {"this_property": ["r²SCAN single point with electric field gradients (17 atoms, 9×9×9 k-mesh): 72 s on 4 vCPUs (Intel Xeon).", "r²SCAN single point with electric field gradients on a coarser k-mesh as a check (17 atoms, 7×7×7 k-mesh): 18 s on 4 vCPUs (Intel Xeon).", "r²SCAN single point (17 atoms, 7×7×7 k-mesh): 28 s on 4 vCPUs (AMD EPYC).", "Together these used 7.9 vCPU-minutes."]}}